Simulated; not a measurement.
{"formula": "Ti3AlC2", "space_group": "P6_3/mmc", "property": "sound speeds, the Debye temperature, and rough estimates of the thermal conductivity", "method": {"name": "Christoffel's equation for sound, starting from the crystal as relaxed in revPBE", "program": "dft", "run_in": "revPBE", "by_quantity": ["Debye temperature, longitudinal speed of sound, transverse speed of sound: revPBE, from the elastic constants"], "in_general": "The elastic constants, from strained cells in the ground state's own method, give the speeds and the Debye temperature. Cahill's model gives the conductivity of a glass, and Slack's formula a rough one for the crystal, with no scattering calculated and the anharmonicity guessed from Poisson's ratio. In our test on 51 measured crystals, with r²SCAN's elastic constants, Slack's was typically off by a factor of 2.6, either way. The ground state's own program gives the stresses. Our own scripts fit the elastic constants to them, and apply the published formulas."}, "structure": {"cell": {"a": 3.093, "c": 18.763}, "sites": [["Ti", "2a", 0, 0, 0], ["Ti", "4f", "1/3", "2/3", 0.1267], ["Al", "2b", 0, 0, 0.25], ["C", "4f", "1/3", "2/3", 0.5693]], "relaxed_in": "revPBE", "starting_structure": "a calculated one from the Materials Project"}, "values": {"longitudinal_sound_speed_of_a_polycrystal_in_km/s": 8.75, "shear_sound_speed_of_a_polycrystal_in_km/s": 5.47, "Debye_mean_of_the_sound_speeds_in_km/s": 6.01, "highest_sound_speed_in_any_direction_in_km/s": 9.1, "lowest_sound_speed_in_any_direction_in_km/s": 5.26, "acoustic_impedance_of_a_polycrystal_in_MRayl": 36.4, "Debye_temperature_from_the_elastic_constants_in_K": 762, "least_lattice_thermal_conductivity_at_300_K_by_Cahill's_model_in_W/(m_K)": 1.44, "lattice_thermal_conductivity_at_300_K_by_Slack's_formula_in_W/(m_K)": null}, "notes_on_the_results": {"notes": ["Sound, from the elastic constants by the DFT code's revPBE: in a polycrystal 8.75 km/s lengthwise and 5.47 in shear, from a bulk modulus of 153 GPa, a shear modulus of 124 GPa and a density of 4.16 g/cm³. Its acoustic impedance is 36.4 MRayl.", "The three waves' speeds in km/s are 9.10, 5.71 and 5.26 along a; 8.30, 5.26 and 5.26 along c. Over all directions they range from 5.26 to 9.10.", "Debye temperature: 762 K, from a mean speed of 6.01 km/s, which is over the single crystal's directions and weights the slowest waves most.", "Cahill's model gives 1.44 W/(m K) at 300 K for the conductivity that its lattice would have as a glass, which is roughly the least that it could have.", "In revPBE it is a metal, whose electrons carry and scatter heat, so Slack's estimate is left out."]}, "run_times": {"this_calculation": ["revPBE relaxation in a fixed cell for the elastic constants, 4 runs (12 atoms, 1,936 k-points): from 14 s to 99 s (both of those: 5 steps) on 16 vCPUs, summing to 3.1 min."]}}